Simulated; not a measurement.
{"formula": "ZnGeP2", "space_group": "I-42d", "property": "self-trapping of a carrier as a small polaron", "of": {"carrier": "hole"}, "method": {"name": "r²SCAN supercell at one k-point, searched from several distortions in PBEsol, with the carrier's self-interaction avoided by taking its energy from an orbital of the distorted, neutral cell and its forces from a run with a twentieth of it", "program": "VASP 6.6.1, with our DFT code for the permittivities", "known_error": "In 34 cases in oxides and halides, of which only three were free holes, it agreed with measurement on whether a carrier traps itself."}, "notes": ["A starting distortion around a single atom was calculated for P and Zn, and for no other element. The valence-band top is mixed with Zn's 3d levels, which r²SCAN puts too high. That favours a free hole, so a hole that would trap itself may have been missed.", "The remaining notes are on the crystal's structure and ground state.", "The gap in r²SCAN is typically 20 to 30% too narrow, by our tests."], "caution": "The crystal's structure or ground state is in some doubt; see the notes after the results.", "structure": {"cell": {"a": 5.447, "c": 10.73}, "sites": [["Zn", "4a", 0, 0, 0], ["Ge", "4b", 0, 0, 0.5], ["P", "8d", 0.2542, 0.25, 0.125]], "relaxed_in": "r²SCAN", "starting_structure": "a measured one from the Crystallography Open Database"}, "values": {"trapping_energy_eV": 0.0}, "ground_state": {"method": "r²SCAN", "program": "our DFT code", "energy_above_hull_meV_per_atom": 0, "magnetic_order": "none"}, "notes_on_the_results": {"notes": ["The supercell has 48 atoms, and its images lie 10.1 Å apart. In that cell, at one mean-value k-point, away from Γ, VASP relaxed two starting distortions with PBEsol, in which none bound the hole, and then the likeliest of them with r²SCAN. In r²SCAN, at that k-point, the undistorted cell's highest filled orbital is 65% on P, 20% on Zn and 14% on Ge, counting only what lies within spheres about the atoms.", "No self-trapped hole was found. From the likeliest starting structure it spread too far to count as localised in both functionals, even when the forces that it exerts on the atoms were artificially increased. So the trapping energy is given as 0. A large polaron, wider than the cell, isn't ruled out.", "The remaining notes are on the crystal's structure and ground state.", "Learned potentials relaxed some other structures of this formula and put them higher, and DFT didn't calculate them, so one may still be lower."]}, "run_times": {"this_property": ["Our DFT code, r²SCAN single point (8 atoms, 75 k-points): 3 s on 4 vCPUs (AMD EPYC).", "Our DFT code, r²SCAN DFPT Γ-point phonons, permittivity and Born charges with their ground state (8 atoms, 5×5×5 k-mesh, 6×6×6 k-mesh for the field's response in a reduced basis): 2.2 min on 16 vCPUs (Intel Xeon)."]}}